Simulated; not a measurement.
{"material": "Pd₂B on BAs(110)", "family": "metallic compounds on III–V and II–VI semiconductors", "design": {"semiconductor": "BAs", "face": "(110)", "contact": "Pd2B"}, "name": "Pd₂B on BAs(110)", "semiconductor": "BAs", "semiconductor_face": "(110)", "contact": "Pd2B", "contact_structure": "relaxed from COD 1511294", "contact_space_group": "Pnnm", "spin": "none, so any magnetic order is left out", "terminating_element": null, "segregated_element": null, "method": "Periodic cells of alternating semiconductor and contact, each with two interfaces and its own orientation of the contact, which takes the strain. The learned potential PET-MAD chose each cell's endings and arrangement. Our DFT code then relaxed all but the semiconductor's middle in r²SCAN (PAW, 480 eV). A barrier joins r²SCAN's Fermi level to the bulk's HSE06 band edges through the electrostatic potential in that middle, with spin–orbit coupling in the valence edge. It and the interface energy are means of the cell's two interfaces. The interface energy is against the bulk semiconductor and the strained contact, whose strain energy is the learned potential's, at the chemical potentials given, which are in the middle of any range that is left free, and against the pure element for any added atoms. That with no reservoir has each cell at the potentials that favour it least, of those that the two crystals allow. A relaxation has settled once its forces are under 0.12 eV/Å and the next step promises under 0.03 eV, or once they are under 0.35 eV/Å and two steps have gained under 0.03 eV.", "check_against_measurements": {"summary": "This method failed its comparison with measurements on such contacts. Against 47 published barriers of cleanly laid contacts on III–V crystals, nearly all pure metals and two on an antimony-covered face, it was 0.30 eV off (root mean square), and 0.19 eV too low on average. The difference between two contacts on one crystal was 0.22 eV off, which is worse than the 0.17 eV of predicting none, though the difference between two semiconductors under one metal did beat that. These compounds, the ordered alloys and interface energies are unchecked. So these values are this method's, and aren't known to be a real contact's.", "properties": {}}, "notes": ["arsenic's chemical potential is against its layers as r²SCAN relaxed them, which lie much further apart than in grey arsenic", "every interface is clean and at 0 K; the search lets the outer 3 to 4 Å of each crystal mix, which for a reactive metal can take up most or all of the contact, as that may be only 11 Å thick", "the search is short and can miss the lowest arrangement, and the barriers have no image lowering or band bending", "the k-mesh is shifted to leave out the zone's centre, so states at a band's very edge aren't sampled; a negative barrier means that the Fermi level lies in the band, and its size is rough", "VASP supplied the band edges' small steps from the k-mesh to the true extrema, and the spin–orbit shift"], "caution": "Some of these results are doubtful; see the notes after them.", "electron_barrier_eV": 1.42, "hole_barrier_eV": 0.34, "hse06_band_gap_eV": 1.76, "interface_energy_J_per_m2": 1.26, "interface_energy_with_no_reservoir_J_per_m2": 1.4, "values_are": "means over the cells", "cells_without_a_result": 0, "barrier_standard_error_eV": 0.1, "barrier_standard_error_is": "from the 0.14 eV by which such a contact's cells usually scatter", "chemical_potentials_against_the_elements_eV": {"B": -0.1, "As": -0.1, "Pd": -0.38}, "cells": [{"contact_face": "(110)", "contact_strains_percent": [1.4, -2.9], "area_angstrom2": 64.8, "formula": "As52B63Pd42", "electron_barrier_eV": 1.4, "hole_barrier_eV": 0.36, "interface_energy_J_per_m2": 1.19, "k_mesh": [4, 4, 1], "largest_force_eV_per_angstrom": 0.038, "relaxation_settled": true, "thickest_mixed_layer_angstrom": 0.0, "contact_atoms": 60, "contact_atoms_over_3.6_angstrom_from_the_semiconductors": 35, "structure_from_the_learned_potential": {"lattice_angstrom": [[6.769, 0.0, 0.0], [0.0, 9.573, 0.0], [2.576, 3.052, 33.533]], "species": ["Pd", "Pd", "Pd", "B", "B", "B", "B", "B", "B", "Pd", "Pd", "Pd", "Pd", "Pd", "Pd", "Pd", "Pd", "Pd", "As", "As", "B", "As", "As", "As", "B", "As", "B", "As", "B", "B", "As", "B", "B", "As", "As", "As", "B", "As", "B", "B", "As", "B", "As", "B", "As", "B", "As", "B", "As", "B", "As", "B", "As", "B", "As", "B", "As", "B", "As", "B", "As", "B", "As", "B", "As", "B", "As", "B", "As", "B", "As", "B", "As", "B", "As", "B", "As", "B", "As", "B", "As", "B", "As", "B", "As", "B", "As", "B", "As", "B", "As", "B", "As", "B", "As", "B", "B", "As", "As", "As", "As", "B", "B", "B", "As", "As", "B", "As", "B", "B", "As", "As", "As", "As", "As", "Pd", "Pd", "Pd", "Pd", "Pd", "Pd", "Pd", "Pd", "Pd", "B", "B", "B", "B", "B", "B", "Pd", "Pd", "Pd", "Pd", "Pd", "Pd", "Pd", "Pd", "Pd", "Pd", "Pd", "Pd", "B", "B", "B", "B", "B", "B", "Pd", "Pd", "Pd", "Pd", "Pd", "Pd", "Pd", "Pd", "Pd"], "cartesian_positions_angstrom": [[0.623, 3.001, -13.73], [0.594, 9.367, -13.696], [0.585, 6.232, -13.615], [1.984, 4.595, -13.455], [5.226, 9.408, -13.38], [5.323, 6.241, -13.363], [5.368, 3.028, -13.304], [1.832, 1.394, -13.131], [1.865, 7.804, -13.071], [3.274, 6.219, -13.064], [3.299, 2.936, -13.014], [3.186, 9.408, -12.691], [5.683, 1.356, -11.978], [5.372, 4.671, -11.941], [5.503, 7.892, -11.917], [1.572, 4.616, -11.467], [1.746, 7.339, -10.934], [1.612, 1.793, -10.912], [0.267, 9.21, -10.419], [3.576, 3.665, -10.264], [5.08, 2.283, -10.062], [6.624, 3.601, -10.059], [3.891, 8.007, -10.0], [1.66, 6.054, -8.585], [3.342, 4.816, -8.482], [1.804, 1.134, -8.479], [6.712, 4.894, -8.443], [4.959, 6.083, -8.441], [3.508, 9.463, -8.427], [0.048, 0.041, -8.399], [5.107, 1.164, -8.385], [1.693, 7.171, -6.802], [1.718, 2.417, -6.808], [3.387, 3.612, -6.795], [0.001, 8.351, -6.786], [6.765, 3.622, -6.783], [5.074, 2.419, -6.749], [3.388, 8.355, -6.719], [5.063, 7.174, -6.714], [-0.0, -0.002, -5.091], [5.086, 5.969, -5.057], [0.01, 4.78, -5.068], [5.076, 1.206, -5.072], [3.376, 0.013, -5.064], [1.694, 5.982, -5.09], [3.385, 4.787, -5.08], [1.687, 1.212, -5.095], [1.692, 2.393, -3.384], [0.0, 8.376, -3.384], [1.692, 7.18, -3.384], [0.0, 3.59, -3.384], [5.077, 2.393, -3.384], [3.384, 8.376, -3.384], [5.077, 7.18, -3.384], [3.384, 3.59, -3.384], [3.384, 4.786, -1.692], [1.692, 1.197, -1.692], [3.384, 0.0, -1.692], [1.692, 5.983, -1.692], [0.0, 4.786, -1.692], [5.077, 1.197, -1.692], [0.0, 0.0, -1.692], [5.077, 5.983, -1.692], [5.077, 7.18, 0.0], [3.384, 3.59, 0.0], [5.077, 2.393, 0.0], [3.384, 8.376, 0.0], [1.692, 7.18, 0.0], [0.0, 3.59, 0.0], [1.692, 2.393, 0.0], [0.0, 8.376, 0.0], [0.0, 0.0, 1.692], [5.077, 5.983, 1.692], [0.0, 4.786, 1.692], [5.077, 1.197, 1.692], [3.384, 0.0, 1.692], [1.692, 5.983, 1.692], [3.384, 4.786, 1.692], [1.692, 1.197, 1.692], [1.692, 2.393, 3.384], [0.0, 8.376, 3.384], [1.692, 7.18, 3.384], [0.0, 3.59, 3.384], [5.077, 2.393, 3.384], [3.384, 8.376, 3.384], [5.077, 7.18, 3.384], [3.384, 3.59, 3.384], [3.381, 4.79, 5.077], [1.698, 1.197, 5.068], [3.393, 0.001, 5.073], [1.682, 5.971, 5.061], [-0.018, 4.791, 5.063], [5.084, 1.2, 5.091], [0.006, -0.008, 5.089], [5.067, 5.991, 5.092], [1.683, 2.422, 6.726], [1.709, 7.149, 6.741], [3.368, 8.36, 6.756], [6.767, 3.616, 6.757], [0.009, 8.343, 6.783], [3.382, 3.611, 6.784], [5.044, 2.414, 6.791], [5.09, 7.169, 6.817], [6.699, 0.048, 8.369], [1.571, 1.27, 8.404], [4.935, 1.124, 8.45], [3.194, 9.526, 8.456], [1.837, 6.033, 8.469], [3.482, 4.801, 8.472], [0.118, 4.784, 8.476], [5.176, 6.0, 8.595], [0.34, 3.278, 9.983], [2.894, 8.044, 10.005], [3.477, 3.709, 10.299], [6.495, 9.159, 10.37], [5.178, 1.799, 10.825], [5.029, 7.298, 10.89], [5.459, 4.641, 11.382], [1.544, 4.391, 11.828], [1.244, 7.771, 11.853], [1.109, 1.215, 11.969], [3.602, 9.279, 12.62], [3.569, 2.819, 12.972], [3.547, 6.058, 12.975], [4.914, 7.675, 13.061], [4.959, 1.257, 13.089], [1.477, 6.062, 13.193], [1.497, 2.851, 13.292], [1.537, 9.27, 13.304], [4.913, 4.477, 13.346], [6.239, 6.136, 13.609], [6.223, 2.855, 13.642], [6.178, 9.234, 13.676], [1.746, 7.664, 14.617], [1.777, 1.255, 14.67], [1.719, 4.472, 14.617], [4.461, 7.66, 15.294], [4.493, 1.287, 15.326], [4.45, 4.432, 15.395], [6.751, 6.049, 16.383], [6.76, 9.265, 16.432], [6.751, 2.868, 16.416], [1.307, 7.657, 16.718], [1.323, 1.274, 16.747], [1.319, 4.466, 16.72], [4.697, 6.046, 16.715], [4.686, 9.277, 16.687], [4.707, 2.837, 16.804], [2.644, 6.07, 17.038], [2.647, 9.245, 17.103], [2.638, 2.867, 17.065], [4.96, 7.66, 18.044], [4.881, 1.256, 18.175], [4.914, 4.452, 18.176], [0.896, 7.645, 18.83], [0.844, 1.308, 18.829], [0.891, 4.481, 18.82]]}, "structure_relaxed_in_r2scan": {"lattice_angstrom": [[6.769, 0.0, 0.0], [0.0, 9.573, 0.0], [2.623, 3.011, 33.514]], "species": ["Pd", "Pd", "Pd", "B", "B", "B", "B", "B", "B", "Pd", "Pd", "Pd", "Pd", "Pd", "Pd", "Pd", "Pd", "Pd", "As", "As", "B", "As", "As", "As", "B", "As", "B", "As", "B", "B", "As", "B", "B", "As", "As", "As", "B", "As", "B", "B", "As", "B", "As", "B", "As", "B", "As", "B", "As", "B", "As", "B", "As", "B", "As", "B", "As", "B", "As", "B", "As", "B", "As", "B", "As", "B", "As", "B", "As", "B", "As", "B", "As", "B", "As", "B", "As", "B", "As", "B", "As", "B", "As", "B", "As", "B", "As", "B", "As", "B", "As", "B", "As", "B", "As", "B", "B", "As", "As", "As", "As", "B", "B", "B", "As", "As", "B", "As", "B", "B", "As", "As", "As", "As", "As", "Pd", "Pd", "Pd", "Pd", "Pd", "Pd", "Pd", "Pd", "Pd", "B", "B", "B", "B", "B", "B", "Pd", "Pd", "Pd", "Pd", "Pd", "Pd", "Pd", "Pd", "Pd", "Pd", "Pd", "Pd", "B", "B", "B", "B", "B", "B", "Pd", "Pd", "Pd", "Pd", "Pd", "Pd", "Pd", "Pd", "Pd"], "cartesian_positions_angstrom": [[0.579, 3.021, -13.755], [0.564, 9.4, -13.677], [0.55, 6.264, -13.54], [1.92, 4.622, -13.448], [5.182, 9.44, -13.376], [5.296, 6.25, -13.343], [5.306, 3.032, -13.358], [1.816, 1.426, -13.136], [1.87, 7.826, -13.117], [3.254, 6.238, -13.115], [3.255, 2.963, -13.013], [3.165, 9.444, -12.678], [5.651, 1.41, -11.957], [5.347, 4.654, -11.963], [5.444, 7.898, -11.91], [1.589, 4.649, -11.436], [1.76, 7.382, -10.954], [1.558, 1.823, -10.904], [0.221, 9.199, -10.45], [3.594, 3.707, -10.265], [5.056, 2.305, -10.036], [6.603, 3.616, -10.09], [3.876, 8.042, -9.994], [1.676, 6.038, -8.586], [3.353, 4.81, -8.474], [1.805, 1.143, -8.485], [6.738, 4.869, -8.446], [4.977, 6.065, -8.449], [3.506, 9.459, -8.438], [0.062, 0.044, -8.423], [5.114, 1.164, -8.386], [1.695, 7.16, -6.808], [1.726, 2.401, -6.805], [3.387, 3.609, -6.782], [0.005, 8.35, -6.795], [6.77, 3.607, -6.779], [5.072, 2.415, -6.746], [3.391, 8.347, -6.72], [5.073, 7.167, -6.716], [0.004, -0.006, -5.096], [5.087, 5.968, -5.057], [0.011, 4.779, -5.069], [5.08, 1.2, -5.071], [3.38, 0.01, -5.067], [1.695, 5.981, -5.092], [3.386, 4.79, -5.077], [1.69, 1.204, -5.093], [1.692, 2.393, -3.384], [0.0, 8.376, -3.384], [1.692, 7.18, -3.384], [0.0, 3.59, -3.384], [5.077, 2.393, -3.384], [3.384, 8.376, -3.384], [5.077, 7.18, -3.384], [3.384, 3.59, -3.384], [3.384, 4.786, -1.692], [1.692, 1.197, -1.692], [3.384, 0.0, -1.692], [1.692, 5.983, -1.692], [0.0, 4.786, -1.692], [5.077, 1.197, -1.692], [0.0, 0.0, -1.692], [5.077, 5.983, -1.692], [5.077, 7.18, 0.0], [3.384, 3.59, 0.0], [5.077, 2.393, 0.0], [3.384, 8.376, 0.0], [1.692, 7.18, 0.0], [0.0, 3.59, 0.0], [1.692, 2.393, 0.0], [0.0, 8.376, 0.0], [0.0, 0.0, 1.692], [5.077, 5.983, 1.692], [0.0, 4.786, 1.692], [5.077, 1.197, 1.692], [3.384, 0.0, 1.692], [1.692, 5.983, 1.692], [3.384, 4.786, 1.692], [1.692, 1.197, 1.692], [1.692, 2.393, 3.384], [0.0, 8.376, 3.384], [1.692, 7.18, 3.384], [0.0, 3.59, 3.384], [5.077, 2.393, 3.384], [3.384, 8.376, 3.384], [5.077, 7.18, 3.384], [3.384, 3.59, 3.384], [3.384, 4.798, 5.073], [1.689, 1.195, 5.075], [3.386, 0.0, 5.078], [1.685, 5.974, 5.062], [-0.015, 4.794, 5.065], [5.078, 1.197, 5.094], [0.0, -0.012, 5.096], [5.072, 5.997, 5.099], [1.685, 2.431, 6.735], [1.7, 7.146, 6.75], [3.361, 8.359, 6.755], [6.767, 3.615, 6.758], [0.013, 8.351, 6.799], [3.374, 3.617, 6.768], [5.04, 2.415, 6.792], [5.083, 7.171, 6.836], [6.719, 0.064, 8.398], [1.605, 1.297, 8.44], [4.959, 1.131, 8.448], [3.223, 9.536, 8.463], [1.792, 6.032, 8.49], [3.424, 4.784, 8.492], [0.064, 4.793, 8.494], [5.114, 5.986, 8.6], [0.238, 3.329, 9.997], [2.986, 8.123, 10.019], [3.298, 3.511, 10.194], [6.54, 9.136, 10.39], [5.192, 1.697, 10.88], [5.06, 7.283, 10.879], [5.273, 4.562, 11.272], [1.508, 4.391, 11.808], [1.313, 7.773, 11.826], [1.175, 1.2, 11.95], [3.637, 9.238, 12.559], [3.569, 2.826, 12.98], [3.558, 6.074, 13.005], [4.962, 7.663, 13.075], [4.933, 1.249, 13.112], [1.526, 6.064, 13.167], [1.516, 2.845, 13.283], [1.608, 9.273, 13.318], [4.913, 4.471, 13.306], [6.276, 6.092, 13.415], [6.237, 2.856, 13.564], [6.213, 9.257, 13.662], [1.706, 7.658, 14.613], [1.787, 1.261, 14.662], [1.705, 4.484, 14.59], [4.552, 7.647, 15.255], [4.546, 1.279, 15.301], [4.515, 4.436, 15.368], [6.75, 6.047, 16.394], [6.75, 9.264, 16.504], [6.758, 2.866, 16.398], [1.314, 7.657, 16.71], [1.329, 1.273, 16.737], [1.332, 4.465, 16.678], [4.718, 6.039, 16.716], [4.69, 9.262, 16.655], [4.724, 2.838, 16.771], [2.667, 6.066, 16.92], [2.67, 9.246, 17.031], [2.662, 2.867, 16.998], [4.922, 7.656, 18.037], [4.865, 1.261, 18.149], [4.892, 4.438, 18.16], [0.954, 7.644, 18.799], [0.903, 1.284, 18.819], [0.907, 4.453, 18.784]]}}, {"contact_face": "(111)", "contact_strains_percent": [3.7, -4.3], "area_angstrom2": 32.4, "formula": "As25B31Pd24", "electron_barrier_eV": 1.45, "hole_barrier_eV": 0.31, "interface_energy_J_per_m2": 1.33, "rough_electron_barriers_at_the_semiconductors_upper_and_lower_faces_from_the_field_in_its_middle_eV": [1.54, 1.35], "k_mesh": [6, 6, 1], "largest_force_eV_per_angstrom": 0.093, "relaxation_settled": true, "thickest_mixed_layer_angstrom": 0.0, "contact_atoms": 33, "contact_atoms_over_3.6_angstrom_from_the_semiconductors": 23, "structure_from_the_learned_potential": {"lattice_angstrom": [[3.384, 4.786, 0.0], [-3.384, 4.786, 0.0], [0.638, -0.356, 34.334]], "species": ["Pd", "Pd", "B", "Pd", "Pd", "B", "Pd", "Pd", "Pd", "Pd", "As", "As", "B", "As", "B", "As", "B", "B", "As", "B", "As", "B", "As", "B", "As", "B", "As", "B", "As", "B", "As", "B", "As", "B", "As", "B", "As", "B", "As", "B", "As", "B", "As", "B", "As", "B", "As", "As", "B", "B", "As", "B", "As", "As", "B", "As", "As", "Pd", "Pd", "Pd", "Pd", "B", "Pd", "Pd", "B", "Pd", "Pd", "B", "Pd", "Pd", "B", "Pd", "Pd", "B", "Pd", "Pd", "B", "Pd", "Pd", "B"], "cartesian_positions_angstrom": [[-0.617, 3.535, -13.644], [-2.507, 5.9, -13.471], [0.664, 8.461, -13.397], [0.32, 6.424, -13.047], [1.994, 4.002, -12.968], [0.41, 2.667, -12.019], [-2.163, 3.924, -11.452], [-0.966, 1.506, -10.995], [-1.454, 6.558, -10.806], [0.373, 4.343, -10.615], [2.742, 3.923, -10.057], [1.685, 6.098, -8.464], [0.046, 4.836, -8.45], [-1.699, 5.891, -8.453], [3.3, 4.823, -8.291], [0.03, 3.587, -6.819], [1.693, 2.372, -6.78], [-1.685, 2.461, -6.745], [-0.019, 8.358, -6.714], [-3.393, 4.788, -5.055], [-1.693, 5.969, -5.082], [0.013, 4.785, -5.097], [1.697, 5.996, -5.085], [-1.692, 7.18, -3.384], [0.0, 8.376, -3.384], [-1.692, 2.393, -3.384], [0.0, 3.59, -3.384], [-3.384, 4.786, -1.692], [-1.692, 5.983, -1.692], [0.0, 4.786, -1.692], [1.692, 5.983, -1.692], [1.692, 2.393, 0.0], [0.0, 8.376, 0.0], [-1.692, 2.393, 0.0], [0.0, 3.59, 0.0], [-3.384, 4.786, 1.692], [-1.692, 5.983, 1.692], [0.0, 4.786, 1.692], [1.692, 5.983, 1.692], [-1.692, 7.18, 3.384], [0.0, 8.376, 3.384], [-1.692, 2.393, 3.384], [0.0, 3.59, 3.384], [-3.385, 4.785, 5.089], [-1.692, 5.984, 5.075], [-0.003, 4.783, 5.071], [1.688, 5.982, 5.078], [-0.005, 3.574, 6.751], [1.691, 2.401, 6.757], [-1.699, 2.398, 6.765], [-0.002, 8.371, 6.794], [-0.014, 4.806, 8.378], [1.68, 5.979, 8.448], [-1.69, 6.012, 8.458], [0.003, 0.036, 8.449], [-0.024, 3.835, 10.202], [-0.001, 8.791, 10.4], [1.632, 6.989, 10.67], [-1.676, 7.034, 10.734], [-1.529, 4.659, 11.903], [1.51, 4.645, 12.005], [-1.855, 6.529, 12.821], [-1.721, 2.546, 13.675], [0.13, 0.405, 13.901], [1.432, 5.281, 14.011], [1.031, 3.146, 14.281], [-0.58, 5.63, 14.305], [-1.876, 4.117, 15.087], [0.084, 7.645, 16.101], [1.701, 5.161, 16.134], [1.401, 3.033, 16.364], [-2.283, 5.722, 16.619], [-0.652, 3.306, 16.61], [1.334, 6.752, 17.514], [0.025, 5.377, 18.481], [1.724, 2.982, 18.452], [-2.02, 5.696, 18.747], [-2.363, 3.58, 18.908], [-0.711, 1.143, 18.921], [1.409, 4.569, 19.906]]}, "structure_relaxed_in_r2scan": {"lattice_angstrom": [[3.384, 4.786, 0.0], [-3.384, 4.786, 0.0], [0.583, -0.343, 34.391]], "species": ["Pd", "Pd", "B", "Pd", "Pd", "B", "Pd", "Pd", "Pd", "Pd", "As", "As", "B", "As", "B", "As", "B", "B", "As", "B", "As", "B", "As", "B", "As", "B", "As", "B", "As", "B", "As", "B", "As", "B", "As", "B", "As", "B", "As", "B", "As", "B", "As", "B", "As", "B", "As", "As", "B", "B", "As", "B", "As", "As", "B", "As", "As", "Pd", "Pd", "Pd", "Pd", "B", "Pd", "Pd", "B", "Pd", "Pd", "B", "Pd", "Pd", "B", "Pd", "Pd", "B", "Pd", "Pd", "B", "Pd", "Pd", "B"], "cartesian_positions_angstrom": [[-0.634, 3.551, -13.576], [-2.515, 5.897, -13.492], [0.648, 8.491, -13.38], [0.318, 6.439, -13.072], [1.993, 4.015, -12.997], [0.414, 2.662, -11.978], [-2.231, 3.921, -11.408], [-0.998, 1.52, -11.014], [-1.443, 6.569, -10.831], [0.297, 4.345, -10.634], [2.633, 3.955, -10.05], [1.681, 6.092, -8.434], [0.05, 4.842, -8.419], [-1.684, 5.876, -8.46], [3.3, 4.81, -8.296], [0.036, 3.579, -6.796], [1.702, 2.367, -6.768], [-1.678, 2.462, -6.722], [-0.012, 8.361, -6.691], [-3.391, 4.788, -5.045], [-1.688, 5.964, -5.083], [0.018, 4.784, -5.091], [1.701, 5.994, -5.076], [-1.692, 7.18, -3.384], [0.0, 8.376, -3.384], [-1.692, 2.393, -3.384], [0.0, 3.59, -3.384], [-3.384, 4.786, -1.692], [-1.692, 5.983, -1.692], [0.0, 4.786, -1.692], [1.692, 5.983, -1.692], [1.692, 2.393, 0.0], [0.0, 8.376, 0.0], [-1.692, 2.393, 0.0], [0.0, 3.59, 0.0], [-3.384, 4.786, 1.692], [-1.692, 5.983, 1.692], [0.0, 4.786, 1.692], [1.692, 5.983, 1.692], [-1.692, 7.18, 3.384], [0.0, 8.376, 3.384], [-1.692, 2.393, 3.384], [0.0, 3.59, 3.384], [-3.386, 4.784, 5.081], [-1.694, 5.98, 5.07], [-0.005, 4.785, 5.059], [1.687, 5.977, 5.071], [-0.005, 3.575, 6.723], [1.688, 2.398, 6.742], [-1.701, 2.402, 6.749], [-0.007, 8.372, 6.774], [-0.014, 4.811, 8.365], [1.676, 5.984, 8.426], [-1.694, 6.005, 8.439], [-0.005, 0.049, 8.44], [-0.029, 3.803, 10.142], [-0.013, 8.79, 10.365], [1.607, 7.023, 10.646], [-1.668, 7.04, 10.719], [-1.524, 4.654, 11.886], [1.49, 4.662, 11.989], [-1.873, 6.535, 12.792], [-1.656, 2.548, 13.748], [0.156, 0.382, 13.879], [1.463, 5.265, 13.99], [1.11, 3.152, 14.286], [-0.553, 5.62, 14.26], [-1.869, 4.143, 15.104], [0.096, 7.672, 16.161], [1.716, 5.185, 16.125], [1.428, 3.069, 16.406], [-2.217, 5.744, 16.623], [-0.638, 3.293, 16.598], [1.371, 6.748, 17.531], [0.021, 5.389, 18.476], [1.647, 2.978, 18.525], [-2.031, 5.668, 18.755], [-2.349, 3.563, 18.936], [-0.718, 1.123, 18.96], [1.328, 4.589, 19.954]]}}], "notes_on_the_results": {"notes": ["at hole barriers under 0.23 eV the Fermi level is inside r²SCAN's own valence band, whose holes may hold the barrier up", "the search could add or remove atoms at the chemical potentials given, as if from a reservoir, and the interface energy includes what that gained; had the two crystals been their only source, with pure elements left over, the same cells would give 1.40 J/m², or less if those elements reacted in turn"]}, "run_times": ["structure search with the learned potential PET-MAD, 2 runs (80 to 157 atoms): 541 to 1,090 s each on 16 vCPUs (AMD EPYC).", "r²SCAN relaxation in our DFT code, 2 runs (80 to 157 atoms): 93 to 188 s each on 16 vCPUs (AMD EPYC, Intel Xeon).", "r²SCAN single point in our DFT code (157 atoms): 1,453 s on 16 vCPUs (Intel Xeon).", "r²SCAN single point in our DFT code (80 atoms): 115 s on 16 vCPUs (AMD EPYC)."]}